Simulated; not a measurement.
{"formula": "Cs3PaSe4", "space_group": "Cmmm", "property": "band gap", "method": {"name": "HSE06, without phonons or spin–orbit coupling, but for the values that name the coupling", "program": "dft", "known_error": "In our three tests on gaps that end in an empty f level, HSE06 without spin–orbit coupling lay 0 to 1.1 eV above the measured optical gap."}, "notes": ["The change that spin–orbit coupling makes to the gap is from HSE06 made self-consistent with it.", "Coordinates of k are in the reciprocal axes of the conventional cell.", "The remaining notes are on the crystal's structure and ground state.", "Few compounds of Pa have been made, so a missing competing phase is likelier than usual."], "structure": {"cell": {"a": 10.019, "b": 13.974, "c": 4.422}, "sites": [["Cs", "2a", 0, 0, 0], ["Cs", "4f", 0.25, 0.25, 0.5], ["Pa", "2b", 0.5, 0, 0], ["Se", "4h", 0.3116, 0, 0.5], ["Se", "4i", 0, 0.3092, 0]], "relaxed_in": "r²SCAN+rVV10", "starting_structure": "a calculated one from the Alexandria database"}, "values": {"band_gap_eV": 2.19, "gap_type": "indirect", "valence_top_at": "zone-boundary point k = (0, 1, 0)", "conduction_bottom_at": "zone-boundary point k = (0.5, 0.5, 0.5)", "least_direct_gap_eV": 2.28, "least_direct_gap_at": "zone-boundary point k = (0, 0, 0.5)", "band_gap_with_spin_orbit_eV": 1.97, "least_direct_gap_with_spin_orbit_eV": 2.04}, "ground_state": {"method": "r²SCAN+rVV10", "program": "dft", "energy_above_hull_meV_per_atom": 0, "band_gap_eV": 1.35, "band_gap_with_spin_orbit_eV": 1.08, "magnetic_order": "none"}, "run_times": {"this_property": ["HSE06 single point with band energies, 2 runs (8 atoms): 19 s (12 k-points, bands at 1 k-point) and 2.5 min (54 k-points, bands at 4 k-points) on 16 vCPUs.", "HSE06+SOC single point with band energies (8 atoms, 12 k-points, bands at 1 k-point): 3.8 min on 16 vCPUs (Intel Xeon).", "Together these used 1.8 vCPU-hours."]}}